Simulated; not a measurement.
{"formula": "CaSiN2", "space_group": "Pbca", "property": "relaxed structure and ground state", "method": {"name": "PBE", "program": "VASP 6.6.1", "in_general": "The crystal is relaxed with density functional theory in VASP, a plane-wave PAW code, using PBE, a GGA functional, with spin. DFT starts from a learned potential's guess (PET-MAD or PET-OMat) where that lies near the starting structure, and from the starting structure too where the guess goes far. A few collinear magnetic orders are tried wherever a moment survives, and the relaxation keeps the starting symmetry unless such an order lowers it. All this is at 0 K, for perfectly ordered crystals, without zero-point energy, spin–orbit coupling, a Hubbard U or long-range dispersion forces. VASP gives the energies, forces and stresses, and our own optimiser moves the atoms and the cell, with the stress corrected for the finite cutoff."}, "structure": {"cell": {"a": 5.164, "b": 10.275, "c": 14.858}, "sites": [["Ca", "8c", 0.1527, 0.2262, 0.188], ["Ca", "8c", 0.2398, 0.507, 0.5651], ["Si", "8c", 0.1843, 0.2298, 0.4374], ["Si", "8c", 0.2247, 0.5166, 0.812], ["N", "8c", 0.0973, 0.5233, 0.2154], ["N", "8c", 0.1491, 0.7248, 0.0365], ["N", "8c", 0.1973, 0.5723, 0.4097], ["N", "8c", 0.2285, 0.1806, 0.8379]], "relaxed_in": "PBE", "starting_structure": "a measured one from the Crystallography Open Database", "before_relaxation": {"space_group": "Pbca", "cell": {"a": 5.123, "b": 10.207, "c": 14.823}, "sites": [["Ca", "8c", 0.1538, 0.2259, 0.1876], ["Ca", "8c", 0.2414, 0.5097, 0.565], ["Si", "8c", 0.1828, 0.23, 0.4372], ["Si", "8c", 0.2265, 0.5166, 0.8121], ["N", "8c", 0.0949, 0.5226, 0.2155], ["N", "8c", 0.1495, 0.7239, 0.0354], ["N", "8c", 0.1972, 0.5732, 0.409], ["N", "8c", 0.2238, 0.1798, 0.8382]]}}, "values": {"volume_Å3_per_atom": 12.32, "density_g_per_cm3": 3.24, "formation_energy_eV_per_atom": -1.209, "band_gap_eV": 3.46, "least_direct_gap_eV": 3.46, "magnetic_order": "none"}, "measured": ["Measured at 150 K: a = 5.123 Å, b = 10.207 Å and c = 14.823 Å (Gál et al., Inorganic Chemistry, 2004; COD 4311197). The relaxed volume is 1.7% larger. In the measured cell, the relaxed fractional coordinates put every atom within 0.03 Å of its measured place."], "notes_on_the_results": {"notes": ["Relaxed CaSiN₂: space group Pbca, 64 atoms in the primitive cell, 12.32 Å³ per atom, 3.24 g/cm³", "Neighbours: Ca1 has 8 N (4 at 2.42 to 2.49 and 4 at 2.81 to 3.15 Å), 1 Ca at 3.05 Å and 2 Si at 3.05 and 3.12 Å [2 more N at 3.71 to 3.74 Å]. Ca2 has 6 N (4 at 2.41 to 2.49 and 2 at 2.83 to 3.04 Å), 1 Si at 3.00 Å and 1 Ca at 3.05 Å [2 more N at 3.33 to 3.43 Å]. Si1 and Si2 have 4 N at 1.75 to 1.78 Å [SiN₄ tetrahedron, angles 104 to 120°]. N1 and N3 have 2 Si at 1.75 to 1.78 Å (126 to 129° apart) and 4 Ca (2 at 2.41 to 2.49 and 2 at 2.81 to 3.09 Å). N2 and N4 have 2 Si at 1.75 to 1.77 Å (131 to 135° apart) and 3 Ca (2 at 2.42 to 2.49 and 1 at 2.83 to 3.15 Å). The shortest Si–Si distance is 3.15 Å.", "Formation energy: −1.209 eV per atom, from fcc Ca (space group Fm-3m), Si (space group Fd-3m) and N₂ molecules.", "Magnetism: no moments survive from a start with parallel spins.", "Band gap (PBE): 3.46 eV, direct, at Γ. The valence bands are as high at a point near k = (0.17, 0, 0), to within 0.01 eV. Here k is in the reciprocal axes of the conventional cell."]}, "run_times": {"this_calculation": ["The learned potential PET-MAD, first guess at the structure, which DFT may not use (64 atoms): 13 s on 4 vCPUs (Intel Xeon).", "VASP, PBE single point, 2 runs (64 atoms): 11 min (6 k-points, spin-polarised, light settings) and 14 min (30 k-points) on 32 vCPUs (AMD EPYC).", "The learned potential PET-OMat, finite-difference Hessian to precondition DFT's relaxation (64 atoms): 15 s on 4 vCPUs (AMD EPYC).", "VASP, PBE relaxation (64 atoms, 6 k-points, 3 steps): 6.7 min on 32 vCPUs (AMD EPYC).", "VASP, PBE single point with band energies (64 atoms, 16 k-points, bands at 48 k-points): 25 min on 32 vCPUs (AMD EPYC).", "Together these used 30 vCPU-hours."]}}